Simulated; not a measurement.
{"formula": "La5Si2As2", "space_group": "Cmce", "property": "magnetic moments under pressure", "method": {"name": "r²SCAN+rVV10, from cells of slightly less and more volume with the shape and atoms relaxed, at 0 K", "program": "dft", "known_error": "In our tests of r²SCAN on three strongly magnetic metals, the net moment's fall with pressure was within 12% of the measured one in two of them, but three times too small in YFe₂, and in 29 crystals whose d ln m/d ln V was 1 or more, another meta-GGA found no magnetic order in half, and typically differed by a factor of two in the rest."}, "caution": "Some of these results are doubtful; see the notes after them.", "structure": {"cell": {"a": 15.324, "b": 8.023, "c": 8.106}, "sites": [["La", "4a", 0, 0, 0], ["La", "16g", 0.1388, 0.1767, 0.3285], ["Si", "8f", 0, 0.1107, 0.611], ["As", "8d", 0.203, 0, 0]], "relaxed_in": "r²SCAN+rVV10", "starting_structure": "a calculated one from the Alexandria database"}, "values": {"log_moment_slope_with_log_volume": null, "hydrostatic_bulk_modulus_GPa": 66.4}, "ground_state": {"method": "r²SCAN+rVV10", "program": "dft", "energy_above_hull_meV_per_atom": 13, "magnetic_order": "ferromagnetic"}, "notes_on_the_results": {"notes": ["With 2% less and more volume (steps of 0.02 in ln V), and the shape and atoms relaxed, in the same magnetic order, the pressure changes by +1.38 and −1.27 GPa, which is a bulk modulus of 66.4 GPa. Each 1% of volume changes a by 0.35%, b by 0.32% and c by 0.33%.", "The integral of the spin density's size, which is 0.14 μB per atom, changes by −2.02% when squeezed and by +1.08% when stretched. Those make no single slope, as where the spin state changes. The squeezed side alone gives a d ln m/d ln V of 1.01 and the stretched side 0.54, and neither counts as a result.", "The remaining notes are on the crystal's structure and ground state.", "DFT often gives a metal weak moments that the real one lacks, so this one's may not be real."]}, "run_times": {"this_property": ["r²SCAN+rVV10 relaxation in a fixed cell, 6 runs (18 atoms, 200 k-points, spin-polarised): from 34 s (1 step) to 3.6 min (4 steps) on 16 vCPUs, summing to 15 min."]}}